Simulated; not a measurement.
{"film": "amorphous CaMgSi₂O₆", "guest": "Ga", "method": "Plane-wave PAW DFT in our DFT code, at Γ, in fixed periodic cells with one added atom of the guest. Many starts were proposed by a learned potential, and r²SCAN found every structure here, with a cutoff of 330 eV, coarse grids and a held total spin. Energies are single points at those structures, with a free spin and the program's search for lower electronic states, in r²SCAN, r²SCAN+rVV10 and PBEsol at 570 eV, and in HSE06 and DD-PBE0 at 510 eV. (The cutoffs are smooth, and the program's warnings quote their upper ends, 10% higher.) Another method may prefer another site, spin or path than r²SCAN's. DD-PBE0 is PBE0 with 1/ε∞ of exact exchange, here 0.38. A full shell with a wide gap was tested for a magnetic state only in r²SCAN. There is no spin–orbit coupling, and no thermal or zero-point term. A cell's highest filled and lowest empty Kohn–Sham levels are given where they lie at the guest, shifted for its images, which can put them outside the gap.", "cells": "The film is modelled by 6 periodic cells, with no surface, which were chosen from 8 for a low energy, a wide gap and few dangling bonds. First the learned potential PET-MAD-S 1.6 quenched them from the melt at a median rate of about 70 K/ps, with springs to keep hot anions from pairing. r²SCAN, in an earlier build of our DFT code, then aged each by keeping whichever of over 100 local disturbances lowered it, and r²SCAN+rVV10 relaxed it to zero stress. This record uses 2 of them.", "check_against_measurements": "We found no measured energy of solution or charge level to check these against. Ten ions' bonds in silica, two silicate glasses and As₂Se₃ were a mean of 3.7% from those in X-ray absorption, and mostly too long, which missed our mark of 3%. The measured ions have compensating charges nearby, which these lack, and six are in a glass of another composition.", "known_errors": "Cells scatter by a median 0.14 eV, and in 10 trials another seed's first search moved the stablest energy by a mean of 0.15 eV (each about 6% of a typical one), and at worst by 0.65 eV. In cells four times as large, 9 energies at charge +1 moved by a mean of 0.02 eV (about 1%), 16 at +2 by 0.10 eV (2%), and 10 at higher charges by 0.25 eV (5%), and at worst by 0.53 eV. About a tenth of charged sites have a potential that is centred away from the guest, and can be further off. VASP's r²SCAN, at the same structures, differed from 21 energies of solution by a mean of 0.04 eV (1.5%). A search twice as hard found a site over 0.1 eV lower for 16 of 81 charges, and ended that much higher for 3. Real films have rarer and deeper sites, and other defects, than a few small cells do, and their density may differ.", "film_alone": {"atoms_in_a_cell": {"Ca": 11, "Mg": 11, "O": 66, "Si": 22}, "density_g_per_cm3": 2.88, "r²SCAN_permittivity_at_Γ_as_a_median_of_three_cells": {"static": 7.91, "optical": 2.63}, "gap_at_Γ_eV": {"r²SCAN": 4.8, "r²SCAN+rVV10": 4.7, "PBEsol": 4.13, "HSE06": 5.9, "DD-PBE0": 7.95}}, "definitions": "An energy of solution is that of moving one atom from its own crystal (orthorhombic (α) Ga, relaxed in each semilocal method on a dense mesh), or from the vacuum, to the lowest site found in a cell. Any electrons go to or from the middle of that method's gap. A real contact sets another Fermi level, and each eV higher adds the charge × 1 eV, so a negative energy needn't mean that the metal dissolves. A charge is the whole cell's, and needn't be the guest's oxidation state. Its images are corrected by Kumagai and Oba's scheme. Charges from 0 to +3 were tried. A learned potential relaxed over 100 starts in a cell, in its voids and its bonds, and at each charge r²SCAN relaxed the lowest few and some others. In cell 1 r²SCAN also started from low sites found there for Cu, Ti and Ru. In cell 2 r²SCAN also started from low sites found there for Ni, Ir and Co. The guest replaces no atom, so a slow reaction with the film could end lower. A charge has values only if r²SCAN leaves no loose electron, hole or spin in the film in at least half of the cells, though the film's own bonds may take up or give a pair of electrons. A level under 0 or over the gap lies in a band. Two of the film's atoms count as bonded up to 0.33 Å over their covalent radii's sum, unless both are Si, Ge, B or P and they share two or more N, O or C neighbours. A bond is listed as broken or made only if their distance also changes by over 0.5 Å, and a metal's contacts with metals, Si or Ge aren't listed.", "stablest_charge_at_mid-gap": {"r²SCAN": "+3", "r²SCAN+rVV10": "+3", "PBEsol": "+3", "HSE06": "+3", "DD-PBE0": "+3"}, "references'_moments_μB": {"the_free_atom": 1.0}, "mean_charge_levels_over_the_valence_edge_eV": {"r²SCAN": {"+3/+1": 2.44, "+1/0": 3.84}, "r²SCAN+rVV10": {"+3/+1": 2.41, "+1/0": 3.83}, "PBEsol": {"+3/+1": 2.12, "+1/0": 3.56}, "HSE06": {"+3/+1": 3.36, "+1/0": 4.7}, "DD-PBE0": {"+3/+1": 4.68, "+1/0": 5.91}}, "methods_agree_on": {"the_stablest_charge": true, "the_sign_from_its_crystal": true, "the_sign_from_the_free_atom": true}, "by_charge": {"0": {"mean_from_its_crystal_eV": {"r²SCAN": 1.97, "r²SCAN+rVV10": 1.83, "PBEsol": 1.94}, "mean_from_the_free_atom_eV": {"r²SCAN": -0.87, "r²SCAN+rVV10": -1.2, "PBEsol": -1.13, "HSE06": -0.53, "DD-PBE0": -0.64}, "r²SCAN_lowest_sites": {"cell 1": {"from_its_crystal_eV": 1.83, "film's_bonds_changed": {"broken": {"Ca–O": 20, "Mg–O": 13, "Si–O": 3}, "made": {"Ca–O": 16, "Mg–O": 12, "Si–O": 3}}, "guest's_Bader_charge_e": 0.07, "cell's_moment_μB": 1.0, "guest's_Hirshfeld_moment_μB": 0.4, "highest_filled_level": {"over_the_film's_valence_edge_eV": 3.66, "share_on_the_guest": 0.42}}, "cell 2": {"from_its_crystal_eV": 2.1, "film's_bonds_changed": {"broken": {"Ca–O": 1, "Mg–O": 2, "Si–O": 2}, "made": {"Ca–O": 2, "Mg–O": 2}}, "neighbours_Å": "O 1.94, O 2.06, Si 2.44, Ca 3.45", "guest's_Bader_charge_e": 0.84, "cell's_moment_μB": 1.0, "guest's_Hirshfeld_moment_μB": 0.46, "highest_filled_level": {"over_the_film's_valence_edge_eV": 2.26, "share_on_the_guest": 0.43}, "lowest_empty_level": {"over_the_film's_valence_edge_eV": 3.81, "share_on_the_guest": 0.43}}}}, "+1": {"mean_from_its_crystal_eV": {"r²SCAN": 0.53, "r²SCAN+rVV10": 0.35}, "mean_from_the_free_atom_eV": {"r²SCAN": -2.31, "r²SCAN+rVV10": -2.68, "PBEsol": -2.62, "HSE06": -2.28, "DD-PBE0": -2.57}, "r²SCAN_lowest_sites": {"cell 1": {"from_its_crystal_eV": 0.24, "charge_correction_in_that_eV": 0.18, "film's_bonds_changed": {"broken": {"Ca–O": 18, "Mg–O": 12, "Si–O": 3}, "made": {"Ca–O": 16, "Mg–O": 12, "Si–O": 3}}, "neighbours_Å": "O 1.99, O 2.08, O 2.11, Mg 2.84, Ca 3.28", "guest's_Bader_charge_e": 0.72, "cell's_moment_μB": 0, "highest_filled_level": {"over_the_film's_valence_edge_eV": 1.11, "share_on_the_guest": 0.43}}, "cell 2": {"from_its_crystal_eV": 0.82, "charge_correction_in_that_eV": 0.15, "film's_bonds_changed": {"broken": {"Ca–O": 2, "Mg–O": 4}, "made": {"Ca–O": 6, "Mg–O": 3}}, "neighbours_Å": "O 1.93, O 1.94, Mg 2.67", "guest's_Bader_charge_e": 0.72, "cell's_moment_μB": 0, "highest_filled_level": {"over_the_film's_valence_edge_eV": 0.92, "share_on_the_guest": 0.46}, "atoms_within_3.6_Å_of_the_guest_xyz": "O 0.09 1.79 -0.73; O 1.37 0.04 1.38; Mg 0.86 -1.85 -1.72; O 1.49 0.05 -2.35; Mg -0.22 1.11 -2.57; O -0.56 -1.03 2.78; Si 1.08 -0.88 2.70; O -2.58 0.26 1.73; Si -0.39 3.11 0.04; O -0.05 -3.15 -0.38; O -2.47 -2.13 0.70; O -1.63 2.82 0.99; O -2.20 1.15 -2.51; Si -1.73 0.05 3.12"}}}, "+2": {"mean_from_its_crystal_eV": {"r²SCAN+rVV10": 0.87, "PBEsol": 1.0}, "mean_from_the_free_atom_eV": {"r²SCAN+rVV10": -2.16, "PBEsol": -2.06, "HSE06": -2.07, "DD-PBE0": -2.65}, "r²SCAN_lowest_sites": {"cell 1": {"from_its_crystal_eV": 0.67, "charge_correction_in_that_eV": 0.7, "film's_bonds_changed": {"broken": {"Ca–O": 20, "Mg–O": 12, "Si–O": 3}, "made": {"Ca–O": 16, "Mg–O": 13, "Si–O": 3}}, "neighbours_Å": "O 1.94, O 1.98, O 1.99, O 2.02, Ca 3.54", "guest's_Bader_charge_e": 1.37, "cell's_moment_μB": 1.0, "guest's_Hirshfeld_moment_μB": 0.45, "highest_filled_level": {"over_the_film's_valence_edge_eV": 1.38, "share_on_the_guest": 0.45}, "lowest_empty_level": {"over_the_film's_valence_edge_eV": 3.06, "share_on_the_guest": 0.39}}, "cell 2": {"charge_correction_in_that_eV": 0.63, "film's_bonds_changed": {"broken": {"Ca–O": 14, "Mg–O": 6, "Si–O": 1}, "made": {"Ca–O": 13, "Mg–O": 9, "Si–O": 1}}, "neighbours_Å": "O 1.81, O 1.95, O 1.99, O 2.45", "guest's_Bader_charge_e": 1.38, "cell's_moment_μB": 1.0, "guest's_Hirshfeld_moment_μB": 0.43, "highest_filled_level": {"over_the_film's_valence_edge_eV": 2.04, "share_on_the_guest": 0.42}, "lowest_empty_level": {"over_the_film's_valence_edge_eV": 3.47, "share_on_the_guest": 0.29}, "atoms_within_3.6_Å_of_the_guest_xyz": "O -0.42 -0.68 1.63; O 1.88 -0.21 -0.45; O -0.60 1.89 0.04; O -1.71 -1.51 -0.89; Mg -0.83 1.63 -2.00; Si 2.27 0.74 -1.71; O 1.11 1.60 -2.32; Si 0.64 -1.51 2.56; Si 0.10 2.91 1.12; O 0.76 2.05 2.32; Si -2.47 -0.49 -1.98; O 2.05 -1.70 1.81; O 0.18 -3.24 -0.20; O -2.89 0.86 -1.26; O -1.31 -0.09 -3.05; Si -1.01 -3.00 -1.21; Ca -2.04 -2.45 1.45; Mg 2.01 -2.88 0.27"}}}, "+3": {"r²SCAN_lowest_sites": {"cell 1": {"charge_correction_in_that_eV": 1.71, "film's_bonds_changed": {"broken": {"Ca–O": 20, "Mg–O": 13, "Si–O": 3}, "made": {"Ca–O": 16, "Mg–O": 13, "Si–O": 3}}, "neighbours_Å": "O 1.86, O 1.92, O 1.93, O 1.96, O 2.00", "guest's_Bader_charge_e": 2.01, "cell's_moment_μB": 0, "atoms_within_3.6_Å_of_the_guest_xyz": "O -0.90 0.63 -1.51; O 0.90 -1.28 1.10; O -1.72 -0.14 0.86; O 1.02 1.65 0.31; O 1.56 -0.28 -1.23; Si 2.26 1.08 -0.68; Si -2.36 1.34 -1.45; Si -1.91 0.41 2.41; O -0.79 1.53 2.70; Mg 0.37 -0.93 3.05; Ca 0.44 -0.32 -3.23; Si 0.87 -2.95 1.30; Mg -3.08 -1.41 -0.02; Mg 1.24 2.17 2.29"}, "cell 2": {"charge_correction_in_that_eV": 1.58, "film's_bonds_changed": {"broken": {"Ca–O": 13, "Mg–O": 6, "Si–O": 1}, "made": {"Ca–O": 13, "Mg–O": 9, "Si–O": 1}}, "guest's_Bader_charge_e": 1.99, "cell's_moment_μB": 0, "atoms_within_3.6_Å_of_the_guest_xyz": "O -0.44 -0.69 1.57; O 1.68 -0.18 -0.71; O -0.54 1.76 -0.20; O -1.26 -1.13 -1.01; Si 0.69 -1.53 2.44; Si 0.08 2.87 0.89; O 0.76 2.04 2.09; Mg -0.83 1.87 -2.23; Si 2.20 0.80 -1.91; O 2.06 -1.62 1.61; Si -2.32 -0.35 -2.13; Si -0.85 -2.79 -1.33; O 0.35 -3.17 -0.39; O 1.09 1.70 -2.54; O -2.86 0.95 -1.40; O -1.20 0.12 -3.19; Ca -2.08 -2.42 1.40; Mg 2.14 -2.87 0.13"}}}}, "run_times": ["the guest's starting places, by geometry alone, 2 runs: 10 to 11 s each on 4 vCPUs (AMD EPYC 9755).", "relaxations with a learned potential, and not DFT, 16 runs (111 atoms): 8 to 38 s each on one shared H100.", "relaxations at each charge, in r²SCAN at the searches' cutoff, in our DFT code, 2 runs (111 atoms): 74 to 77 s each on one H100.", "relaxations at each charge, in r²SCAN at the searches' cutoff, in our DFT code, 9 runs (111 atoms): 147 to 683 s each on 4 vCPUs (AMD EPYC 9755).", "relaxations of the film with the guest taken out, in r²SCAN at the searches' cutoff, in our DFT code, 8 runs (110 atoms): 167 to 734 s each on 4 vCPUs (AMD EPYC 9755).", "single points in r²SCAN, with the search for lower states, in our DFT code, 8 runs (110 atoms): 55 to 234 s each on 8 vCPUs (AMD EPYC 9755).", "single points in r²SCAN, then r²SCAN+rVV10, then PBEsol, with the search for lower states, in our DFT code, 10 runs (110 to 111 atoms): 50 to 442 s each on 8 vCPUs (AMD EPYC, AMD EPYC 9755, Intel Xeon).", "single points in HSE06, then DD-PBE0, with the search for lower states, in our DFT code, 2 runs (110 atoms): 20 to 23 s each on one H200.", "single points in HSE06, then DD-PBE0, with the search for lower states, in our DFT code, 8 runs (111 atoms): 20 to 57 s each on one H100.", "the free atom in r²SCAN, in our DFT code (1 atoms): 166 s on 8 vCPUs (AMD EPYC).", "the free atom in r²SCAN+rVV10, in our DFT code (1 atoms): 173 s on 8 vCPUs (AMD EPYC).", "the free atom in PBEsol, in our DFT code (1 atoms): 154 s on 8 vCPUs (AMD EPYC).", "the free atom in HSE06, in our DFT code (1 atoms): 164 s on 8 vCPUs (AMD EPYC).", "the free atom in DD-PBE0, in our DFT code (1 atoms): 463 s on 8 vCPUs (AMD EPYC 9755).", "the guest's own crystal, relaxed in r²SCAN, in our DFT code (4 atoms): 36 s on 8 vCPUs (AMD EPYC).", "the guest's own crystal, relaxed in r²SCAN+rVV10, in our DFT code (4 atoms): 31 s on 8 vCPUs (AMD EPYC).", "the guest's own crystal, relaxed in PBEsol, in our DFT code (4 atoms): 22 s on 8 vCPUs (AMD EPYC)."]}